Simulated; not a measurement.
{"formula": "MoS2", "space_group": "P6_3/mmc", "property": "point defect", "of": {"defect": "F on S's site"}, "method": {"name": "HSE06 supercell at one k-point, with the atoms held where r²SCAN+rVV10 left them after a search in PBEsol, and corrected for its size", "program": "VASP 6.6.1, with our DFT code for the band gap and the permittivities, and pydefect 0.10.1 for the correction", "known_error": "Twenty donors' levels were 0.13 eV from measured ones on average, but the eight deeper than 0.1 eV were 0.3 off and the worst 1.2."}, "notes": ["Charges from +1 to −1 were calculated, in a supercell of 54 atoms whose images lie 9.5 Å apart. There, at one mean-value k-point, away from Γ, VASP relaxed eleven defect structures with PBEsol, and then, with r²SCAN+rVV10, the best at each charge that the defect held. A relaxation stops, often at its first step in the second functional, once it is predicted to gain under 4 meV more in the first or 8 meV in the second, and that gain is counted. One that runs out of steps may have up to 50 meV left. The size correction (after Kumagai and Oba) uses a static permittivity of 4.2 to 13.5 by axis.", "Only the nearest neighbours are listed, so longer bonds may be left out.", "The remaining notes are on the crystal's structure and ground state.", "A crystal with this formula and space group has been made, but this one began from another, predicted structure, and needn't have the same arrangement of atoms.", "The gap in r²SCAN+rVV10 is typically 20 to 30% too narrow, by our tests."], "caution": "Some of these results are doubtful; see the notes after them.", "structure": {"cell": {"a": 3.171, "c": 13.567}, "sites": [["Mo", "2c", "1/3", "2/3", 0.25], ["S", "4e", 0, 0, 0.1353]], "relaxed_in": "r²SCAN+rVV10", "starting_structure": "a calculated one from the Alexandria database"}, "values": {"host_band_gap_eV": 1.75, "stable_charges": [1, 0], "transition_levels": [{"charges": "+1/0", "above_valence_band_eV": 0.64, "below_conduction_band_eV": 1.11}]}, "ground_state": {"method": "r²SCAN+rVV10", "program": "our DFT code", "energy_above_hull_meV_per_atom": 24, "magnetic_order": "none"}, "notes_on_the_results": {"notes": ["The perfect crystal gains by a distortion that a defect or a carrier set off in another calculation, so it is probably unstable at 0 K, and these numbers are for the undistorted form.", "VASP then ran HSE06 on three of the defect's structures and on the perfect cell, with the atoms held. Those are the states that were stable in r²SCAN or might become so, and the hybrid hasn't tested any other charge. The valence-band top is the perfect cell's highest level, moved by r²SCAN's step from its k-point to the true top, and the gap of 1.7 eV is HSE06's by our DFT code.", "As the Fermi level rises through the gap, the defect's charge goes from +1 to 0. (+1/0) lies 0.64 eV above the valence-band top and 1.11 eV below the conduction-band bottom. No negative state was found to be stable in the gap (though the crossing (0/−1) lies only 0.11 eV inside the conduction band).", "Counting from the valence-band top, the study from r²SCAN+rVV10's energies, in the same gap, has (+1/0) at 0.76 eV; (0/−1) at 1.74 eV.", "At a charge of +1, it has 3 Mo at 2.21 Å, where S had 3 Mo at 2.40 Å, and lies 0.3 Å off the site. At a charge of 0, with one unpaired electron and 75% of the atoms' spin on one Mo, it has 2 Mo at 2.15 Å, where S had 3 Mo at 2.40 Å (of which 1 Mo is now 2.66 Å away), and lies 0.3 Å off the site.", "The remaining notes are on the crystal's structure and ground state.", "The crystal lies 24 meV per atom above another structure of this formula, a measured one (COD 1531960) in space group P6_3/mmc too but with its atoms arranged differently."]}, "run_times": {"this_property": ["Our DFT code, r²SCAN single point, 2 runs (6 atoms): 5 s (98 k-points) and 6 s (432 k-points) on 4 vCPUs (AMD EPYC).", "Our DFT code, r²SCAN single point with band energies, 4 runs (6 atoms): from 4 s (98 k-points, bands at 16 k-points) to 6 s (98 k-points, bands at 67 k-points) on 4 vCPUs (AMD EPYC), summing to 20 s.", "Our DFT code, HSE06 single point with band energies (6 atoms, 162 k-points, bands at 1 k-point): 23 s on 16 vCPUs (AMD EPYC).", "Our DFT code, r²SCAN DFPT Γ-point phonons, permittivity and Born charges with their ground state (6 atoms, 162 k-points, further k-points of its own for the field's response): 35 s on 4 vCPUs (AMD EPYC).", "pydefect, finite-size charge corrections, 12 runs: 2 to 3 s each on 4 vCPUs, summing to 26 s.", "Its runs, timed or not, include those on the perfect crystal, and the semilocal search for the defect's structures."]}}